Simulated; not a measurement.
{"property": "capture of carriers at a defect's level", "host": "silicon", "formula": "Si", "space_group": "Fd-3m", "defect": "a vacancy of Si next to a vacancy of Si", "symbol": "v_Si–v_Si", "level": "(0/-1)", "series": ["Capture at the levels of v_Si–v_Si in silicon", "Capture at the (0/-1) level of v_Si in silicon, alone and with a neighbouring defect"], "method": "Every value is calculated by DFT, and not measured, in our plane-wave PAW DFT code. Each is under its method's name: the screened hybrid HSE06; DD-r²SCAN, which is r²SCAN with a share of 1/ε∞ = 0.089 of unscreened exact exchange; the middle-range hybrid HISS; or plain r²SCAN, whose gap is too narrow. The cell has 216 sites, on r²SCAN's lattice, with a shifted 2×2×2 k-mesh and smooth cutoffs centred on 300 eV (HSE06, DD-r²SCAN, HISS and r²SCAN). Each charge's start came from a search of many sites, shapes and spins in r²SCAN and HSE06, on an earlier build. HSE06 relaxed those starts. To find two states that a downhill path joins, one charge's structure is then given the other charge and relaxed. Each method relaxed both states at those spins, and followed each along the line through the minima, with closed shells kept unpolarised. Lower electronic states were searched for at both minima's structures, and not at the other points. The points take a looser SCF tolerance than the default, which moved a test's energy by under 0.2 meV. Where the carrier leaves its orbital on the defect, the difference of the two curves is extended as a straight line. Levels have Kumagai and Oba's correction (Phys. Rev. B 89, 195205), and count from that method's own band edges. Cross-sections follow Alkauskas, Yan and Van de Walle (Phys. Rev. B 90, 075202), on each method's anharmonic curves. All take HSE06's electron–phonon coupling with the bands within 26 meV of the edge, uncorrected for the cell's charge, and a point charge's Sommerfeld factor at HSE06's harmonic mean mass. That analysis is by our own code. There is no spin–orbit coupling, dispersion term, vibrational entropy or narrowing of the gap by vibrations.", "lab_check": {"result": "This kind missed most of the marks that were set before it was compared with measurements. Only its levels passed. The figures are HSE06's, mostly for Si, Ge and GaN, and no gate oxide or silicon nitride was checked.", "levels": "Passed in HSE06 and DD-r²SCAN, and missed in the other two. 55 of 57 were found, and missed by 0.13 eV on average (10% of the gap), and by up to 0.67. DD-r²SCAN's missed by 0.13, HISS's by 0.18 and r²SCAN's by 0.28. Differences within a host missed by 0.14 eV, which is 90% of their mean size, though those over 0.2 eV had the right sign in 93% of pairs. The only three in oxides (Ga₂O₃ and ZnO) were all about 0.4 eV too shallow (34 to 71% of their depth). HSE06's gaps of GaN and AlN are 8% too narrow, and the other hybrids' 5 to 16% too wide. Oxides' gaps may be further off.", "relaxation_energies": "Missed. 20 were too large by 0.17 eV on average (53% of the measured mean), as an offset and not a factor, and the other hybrids' were larger still. In GaN about 0.07 eV of that comes from how the measured ones are defined. Changes within a host were good to 28%, and those over 0.1 eV had the right sign in 96% of pairs. Ten phonon energies were 37% too low, largely as they leave out the ions beyond the cell.", "light": "Missed. All 16 energies were too low, by 0.45 eV on average (17%; DD-r²SCAN's missed by 12% and HISS's by 11%) and by up to 1.3 in ZnO, though changes over 0.2 eV within a host all had the right sign. Ten widths in GaN were within 11% on average, but their order was unreliable.", "cross_sections": "Missed badly. 30 of 44 got a value. The 16 that release under three times their relaxation energy were off by a median factor of 10, and by up to 10⁵. The other 14 were off by a median factor of about 6,000, and by up to 10¹⁰ or more, nearly all too low, as were all 7 at attractive centres.", "barriers": "Missed. The cross-sections' own had a value for only 11, which missed by 0.02 eV on average, or as much as their size. Of the 16 classical barriers on the curves, 8 were under 0.1 eV, and the rest were 0.12 to 2.3 eV. So a high barrier or a small cross-section here doesn't show that the real capture is slow."}, "known_error": "A random sample, of 69 levels of 25 defects, was repeated in HSE06 in a cell about twice as large, at one k-point. In gaps over 2 eV the levels moved by 0.3% of the gap on average, the relaxation energies by 1.5% of their mean and the barriers by 5% of theirs. In narrower gaps those were 1.3%, 7% and 27%, the last mostly in a few cases. Cross-sections typically moved under twofold, but at worst by over 10⁵ (in Ge). By the later, fuller set of those repeats, about one in nine distances between the minima, and one in seven Huang–Rhys factors, moved by 10% or more. Searching 26 crossings in all coordinates changed their barriers by about 20% of their mean, and lowered 5 by over 0.1 eV. In a small cell, VASP's HSE06 repeated 172 sums of the two relaxation energies to 0.3% of their mean in the wider gaps, and to 0.5% in the narrower. In one more it ended in another electronic state, and was 55% higher. A barrier that rests on an extended curve is rough. Searching 61 defects again, with three times the random moves, found a lower state at 7 of their 183 stable charges (4%).", "definitions": "Q is the mass-weighted distance along the straight line from the higher charge's minimum (x = 0) to the lower's (x = 1). A charge's relaxation energy is its energy at the other's structure above its own minimum. Its phonon energy is from the cell's curvature along Q about that minimum, and its Huang–Rhys factor counts the phonons in its relaxation. A barrier on the curves is the least classical energy at which the two states meet, with the carrier at its band's edge. Tunnelling or a crossing off the line can make a real activation energy far lower, and a repulsive centre's field adds to it. Marcus's is (released − λ)²/4λ, for the mean relaxation energy λ, where the two are within twofold. A capture is inverted if it releases more than the final charge's relaxation energy. Light's energies are vertical ones, between the level and that band's edge. They're given where they lie in the gap and both charges keep the carrier on the defect, and don't show that it glows. A width is at half height, for a Gaussian. It takes one vibration along the line for all those in the cell, and so is narrower than they would give wherever soft and stiff ones both take part. A cross-section is for direct capture by many phonons alone, into one final structure, and is the coefficient over √(3kT/m), with the density-of-states mass. It leaves out capture through excited or hydrogen-like states, other vibrations, Auger capture and light, so a real one can be far larger. The carrier is taken to be in its band, though many oxides trap holes by themselves. A host's atom between the sites, with an empty site beside it, has sometimes just swung aside by about 1 Å, with its bonds whole. A small v is a vacancy.", "notes_with_values_in_HSE06_unless_they_name_another_method": ["Some of these results are doubtful; see the notes after them."], "band_gap_eV": {"HSE06": 1.14, "DD-r²SCAN": 1.15, "HISS": 1.42, "r²SCAN": 0.77}, "level_above_valence_band_eV": {"HSE06": 0.8, "DD-r²SCAN": 0.72, "HISS": 1.01, "r²SCAN": 0.5}, "distance_between_the_minima_u½Å": {"HSE06": 3.46, "DD-r²SCAN": 3.29, "HISS": 3.56, "r²SCAN": 3.05}, "longest_move_of_an_atom_Å": {"HSE06": 0.26, "DD-r²SCAN": 0.24, "HISS": 0.28, "r²SCAN": 0.21}, "states": [{"charge": 0, "net_spin_μB": 0, "structure_in_HSE06": "A 4-fold site of Si is empty. A 4-fold site of Si is empty. The two empty sites are 2.36 Å apart.", "relaxation_energy_eV": {"HSE06": 0.24, "DD-r²SCAN": 0.2, "HISS": 0.24, "r²SCAN": 0.15}, "phonon_energy_meV": {"HSE06": 14, "DD-r²SCAN": 14, "HISS": 15, "r²SCAN": 13}, "Huang_Rhys_factor": {"HSE06": 17.0, "DD-r²SCAN": 15.0, "HISS": 16.0, "r²SCAN": 12.0}}, {"charge": -1, "net_spin_μB": 1, "structure_in_HSE06": "A 4-fold site of Si is empty. A 4-fold site of Si is empty. The two empty sites are 2.36 Å apart.", "relaxation_energy_eV": {"HSE06": 0.18, "DD-r²SCAN": 0.17, "HISS": 0.23, "r²SCAN": 0.14}, "phonon_energy_meV": {"HSE06": 13, "DD-r²SCAN": 13, "HISS": 14, "r²SCAN": 12}, "Huang_Rhys_factor": {"HSE06": 14.0, "DD-r²SCAN": 13.0, "HISS": 17.0, "r²SCAN": 12.0}}], "electron_capture": {"reaction": "v_Si–v_Si(0) + e⁻ → v_Si–v_Si(-1)", "centre": "neutral", "energy_released_eV": {"HSE06": 0.33, "DD-r²SCAN": 0.43, "HISS": 0.41, "r²SCAN": 0.28}, "barrier_rests_on_an_extended_curve_in": "HSE06, DD-r²SCAN, HISS and r²SCAN", "barrier_on_the_curves_eV": {"HSE06": 0.08, "DD-r²SCAN": "0.2 to 0.4, by where the extension begins", "HISS": "0.1 to 0.3, by where the extension begins", "r²SCAN": 0.05}, "Marcus's_barrier_eV": {"HSE06": 0.02, "DD-r²SCAN": 0.08, "HISS": 0.03, "r²SCAN": 0.03}, "emitted_light_eV": {"HSE06": 0.15, "DD-r²SCAN": 0.26, "HISS": 0.18, "r²SCAN": 0.14}, "its_width_at_0_K_eV": {"HSE06": 0.09, "DD-r²SCAN": 0.09, "HISS": 0.09, "r²SCAN": 0.09}, "absorbed_light_that_frees_the_carrier_eV": {"HSE06": 0.57, "DD-r²SCAN": 0.63, "HISS": 0.65, "r²SCAN": 0.43}, "direct_multiphonon_cross_section_at_300_K_cm²": {"HSE06": 9.2e-16, "r²SCAN": 1.7e-15}, "in_HSE06": {"coupling_eV_per_u½Å": 0.0069, "coupling_taken_at": "v_Si–v_Si(-1)", "Sommerfeld_factor_at_300_K": 1.0, "coefficient_at_300_K_cm³_per_s": 1.9e-08, "cross_section_cm²": {"150 K": 3.2e-16, "450 K": 1.4e-15}, "its_activation_energy_near_300_K_eV": 0.03}}, "hole_capture": {"reaction": "v_Si–v_Si(-1) + h⁺ → v_Si–v_Si(0)", "centre": "attractive", "energy_released_eV": {"HSE06": 0.8, "DD-r²SCAN": 0.72, "HISS": 1.01, "r²SCAN": 0.5}, "barrier_rests_on_an_extended_curve_in": "HSE06, DD-r²SCAN and HISS", "barrier_on_the_curves_eV": {"HSE06": 0.51, "DD-r²SCAN": 0.51, "HISS": "0.7 to over 2.5, by where the extension begins", "r²SCAN": "not found, as too few points count"}, "Marcus's_barrier_eV": {"HSE06": 0.42, "DD-r²SCAN": 0.38, "HISS": 0.63, "r²SCAN": 0.21}, "emitted_light_eV": {"HSE06": 0.56, "DD-r²SCAN": 0.52, "HISS": 0.77, "r²SCAN": 0.35}, "its_width_at_0_K_eV": {"HSE06": 0.12, "DD-r²SCAN": 0.11, "r²SCAN": 0.09}, "absorbed_light_that_frees_the_carrier_eV": {"HSE06": 0.99, "DD-r²SCAN": 0.89, "HISS": 1.24, "r²SCAN": 0.64}, "doubts_on_the_cross_section": "In HSE06 the capture releases over three times its relaxation energy, where one vibration gives far too little, and other routes usually take over. An attractive centre often captures much faster through its hydrogen-like states.", "direct_multiphonon_cross_section_at_300_K_cm²": {"HSE06": 4.8e-21, "DD-r²SCAN": 7e-21}, "its_range_among_the_hybrids_in_decades": 0.2, "in_HSE06": {"coupling_eV_per_u½Å": 0.0041, "coupling_taken_at": "v_Si–v_Si(0)", "Sommerfeld_factor_at_300_K": 6.9, "coefficient_at_300_K_cm³_per_s": 7.5e-14, "cross_section_cm²": {"150 K": 2.5e-24, "450 K": 2.3e-19}, "its_activation_energy_near_300_K_eV": 0.27}}, "agreement_between_methods": {"the_level_lies": {"in the gap's upper half": "HSE06, DD-r²SCAN, HISS and r²SCAN"}, "the_electron's_capture_is": {"inverted": "HSE06, DD-r²SCAN, HISS and r²SCAN"}, "the_hole's_capture_is": {"inverted": "HSE06, DD-r²SCAN, HISS and r²SCAN"}, "range_of_λ_among_the_hybrids_as_percent_of_its_mean": 24}, "atoms_in_HSE06": {"orbital_that_takes_the_carrier": "By Löwdin's projections at x = 0.5 and one k-point, which can make like atoms differ, it has 21% on Si3 (mostly p), 21% on Si4 (mostly p), 6% on Si1 (mostly p) and 6% on Si2 (mostly p), and 10% on the half of the atoms that is furthest from the defect.", "bonds_and_near_distances_that_change_most_Å_from_0_to_-1": ["Si4–Si3 2.883 → 3.352", "Si6–Si3 3.678 → 3.472", "Si6–Si4 3.679 → 3.475", "Si4–Si8 2.478 → 2.377", "Si7–Si3 2.478 → 2.377", "Si7–Si9 2.453 → 2.391", "Si8–Si10 2.453 → 2.391", "Si9–Si11 2.403 → 2.369", "Si10–Si12 2.402 → 2.369"], "shortest_distances_between_a_vacancy's_neighbours_Å": ["Si–Si 2.88 → 2.98 (3.85 in the perfect crystal)", "Si–Si 2.88 → 3.35 (3.85 in the perfect crystal)", "Si–Si 3.68 → 3.47 (3.85 in the perfect crystal)", "Si–Si 3.68 → 3.48 (3.85 in the perfect crystal)", "Si–Si 3.68 → 3.64 (3.85 in the perfect crystal)", "Si–Si 3.68 → 3.64 (3.85 in the perfect crystal)"], "columns": "atom | place at x = 0, in Å from the defect's middle | move to x = 1, in Å | moments at x = 0 and 1, in μB", "nearest_atoms": ["Si1 | 2.06 1.72 0.32 | -0.04 0.03 0.04 | -0.03 -0.01", "Si2 | 2.06 -0.32 -1.72 | -0.04 -0.04 -0.03 | -0.03 -0.01", "Si3 | -2.06 -1.72 -0.32 | 0.11 -0.18 -0.15 | 0.03 0.29", "Si4 | -2.06 0.32 1.72 | 0.11 0.15 0.18 | 0.03 0.29", "Si5 | -0.69 2.08 -2.08 | 0.02 -0.03 0.03 | -0.45 -0.42", "Si6 | 0.69 -2.08 2.08 | -0.16 0.13 -0.13 | 0.45 0.34", "Si7 | -0.69 -3.16 -1.80 | 0.00 -0.13 -0.13 | 0.00 0.05", "Si8 | -0.69 1.80 3.16 | 0.00 0.13 0.13 | 0.00 0.05", "Si9 | -2.00 -4.62 -3.27 | -0.01 -0.08 -0.08 | 0.00 0.03", "Si10 | -2.00 3.27 4.62 | -0.01 0.08 0.08 | 0.00 0.03", "Si11 | -0.69 -6.04 -4.69 | 0.00 -0.05 -0.04 | 0.00 0.01", "Si12 | -0.69 4.69 6.04 | 0.00 0.04 0.05 | 0.00 0.01"]}, "curves_in_HSE06": {"columns": "x | Q in u½Å | the cell's energy in eV above its own minimum, of v_Si–v_Si(0) | of v_Si–v_Si(-1). Brackets mark a point that the curve leaves out, as one charge's electrons are changing their state there or before it, and a dash one that wasn't obtained.", "points": ["-1.88 | -6.52 | 2.699 | –", "-1.55 | -5.37 | 1.485 | –", "-1.17 | -4.04 | 0.678 | –", "-0.72 | -2.48 | 0.206 | (0.427)", "0.00 | 0.00 | 0.000 | 0.181", "0.25 | 0.87 | 0.018 | 0.107", "0.50 | 1.73 | 0.066 | 0.051", "0.75 | 2.60 | 0.141 | 0.013", "1.00 | 3.46 | 0.239 | 0.000", "1.82 | 6.30 | (0.380) | 0.191", "2.41 | 8.35 | – | 0.635", "3.01 | 10.44 | – | 1.419", "3.64 | 12.60 | – | (2.233)"]}, "host_crystal": {"primitive_cell_Å": ["0.0000 2.7221 -2.7221", "-2.7221 -2.7221 0.0000", "0.0000 2.7221 2.7221"], "supercell_matrix": [[-3, -6, -3], [-3, 0, 3], [-3, 0, -3]], "nearest_image_Å": 16.3, "means_over_directions_in_HSE06": {"optical_permittivity": 11.22, "static_permittivity": 11.2}, "masses_of_one_band_and_valley_in_HSE06": {"electron": {"density_of_states": 0.32, "harmonic_mean": 0.26}, "hole": {"density_of_states": 0.57, "harmonic_mean": 0.22}}}, "notes_on_the_results": {"notes_with_values_in_HSE06_unless_they_name_another_method": ["v_Si–v_Si(0) has opposed moments, and may be a broken-symmetry stand-in for its true spin state.", "In the search for starts v_Si–v_Si(-1) had another spin within 0.1 eV, so its spin is undecided.", "v_Si–v_Si(-1) has opposed moments, and may be a broken-symmetry stand-in for its true spin state.", "In HISS the carrier moves to other atoms on the way to the conduction band, and the curves follow it. Its first orbital might give a lower barrier.", "In HISS the range of the hole's barrier includes an extension from a point at which two orbitals seem to mix, which tends to be too high.", "In HISS the carrier changes its orbital on the defect between the minima. The curves keep to one orbital, so barriers beyond that change are less sure."]}, "run_times": ["HSE06 relaxation and search for lower electronic states in our DFT code, 3 runs (214 atoms): 32 to 57 s each on one H200.", "HSE06 in our DFT code: both charges' relaxations, the points of both curves, and the searches for lower electronic states (214 atoms): 320 s on one H200.", "HSE06 relaxation of the perfect supercell, and band edges in the primitive cell, in our DFT code (216 atoms): 23 s on one H200.", "HSE06 electron–phonon couplings with the band edges in our DFT code (214 atoms): 245 s on one H200.", "DD-r²SCAN in our DFT code: both charges' relaxations, the points of both curves, and the searches for lower electronic states (214 atoms): 460 s on one H200.", "DD-r²SCAN relaxation of the perfect supercell, and band edges in the primitive cell, in our DFT code (216 atoms): 19 s on one H200.", "HISS in our DFT code: both charges' relaxations, the points of both curves, and the searches for lower electronic states (214 atoms): 441 s on one H100.", "HISS relaxation of the perfect supercell, and band edges in the primitive cell, in our DFT code (216 atoms): 29 s on one H100.", "r²SCAN in our DFT code: both charges' relaxations, the points of both curves, and the searches for lower electronic states (214 atoms): 1,684 s on 32 vCPUs (AMD EPYC).", "r²SCAN relaxation of the perfect supercell, and band edges in the primitive cell, in our DFT code (216 atoms): 36 s on 32 vCPUs (AMD EPYC)."]}